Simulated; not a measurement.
{"formula": "La3CuSn3", "space_group": "C2/m", "property": "Bader charges", "method": {"name": "r²SCAN, with Bader's analysis of the density", "program": "our DFT code", "known_error": "In our tests on over 100 crystals, our DFT code's and VASP's mean charges of an element differed by 0.01 e in the median, and by about 0.3 e at most, in perchlorates, where our DFT code's match a calculation with all the electrons."}, "notes": ["Sites are numbered by element in the order of the structure's list, and are given only where an element's atoms differ by 0.05 e or more.", "A Bader charge is not an oxidation state: in a salt it's usually smaller, and in an alloy it also counts how the atoms share the space.", "Our own script averages the atoms' charges, and gives any maximum of the density on a bond between two like atoms of a non-metal or metalloid to those atoms.", "Electrons between the atoms, as in an electride, count as an atom's unless the density has a maximum there.", "The values leave out spin–orbit coupling."], "values": {"mean_charges_e": {"La": 1.34, "Cu": -0.49, "Sn": -1.17}, "charges_of_unlike_sites_e": {"La1": 1.39, "La2": 1.3, "La3": 1.32, "Sn1": -0.83, "Sn2": -1.38, "Sn3": -1.31}, "mean_basin_volumes_Å3": {"La": 25.9, "Cu": 19.4, "Sn": 34.8}}, "structure": {"cell": {"a": 11.809, "b": 4.678, "c": 15.536, "beta": 110.11}, "sites": [["La", "4i", 0.0341, 0, 0.3876], ["La", "4i", 0.0955, 0, 0.9198], ["La", "4i", 0.2461, 0, 0.2317], ["Cu", "4i", 0.2652, 0, 0.604], ["Sn", "4i", 0.3489, 0, 0.4552], ["Sn", "4i", 0.3725, 0, 0.9228], ["Sn", "4i", 0.4609, 0, 0.7603]], "relaxed_in": "r²SCAN", "starting_structure": "a calculated one from the Alexandria database"}, "ground_state": {"method": "r²SCAN", "program": "our DFT code", "energy_above_hull_meV_per_atom": 33, "magnetic_order": "none"}, "run_times": {"this_property": ["Our DFT code, r²SCAN single point with Bader charges (14 atoms, 288 k-points): 63 s on 16 vCPUs (Intel Xeon)."]}}